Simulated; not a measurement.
{"formula": "HfTa2Mo", "space_group": "P4/mmm", "property": "electric field gradients and quadrupole couplings", "method": {"name": "r²SCAN", "program": "dft", "known_error": "In our tests on 74 crystals, 83 quadrupole couplings of various elements lay typically 10% from the measured ones, and within 25% four times in five, though small ones can be far off."}, "notes": ["Spin–orbit coupling is left out, which can move the gradients at and beside Hf and Ta. In our tests it moved some heavy elements' by next to nothing, and Bi's in Bi₂Se₃ by over half."], "caution": "Some of these results are doubtful; see the notes after them.", "structure": {"cell": {"a": 3.251, "c": 6.946}, "sites": [["Hf", "1a", 0, 0, 0], ["Ta", "2h", 0.5, 0.5, 0.2795], ["Mo", "1b", 0, 0, 0.5]], "relaxed_in": "r²SCAN", "starting_structure": "a calculated one from the Alexandria database"}, "values": {"sites": null}, "ground_state": {"method": "r²SCAN", "program": "dft", "energy_above_hull_meV_per_atom": 91, "magnetic_order": "none"}, "notes_on_the_results": {"notes": ["The gradients are for atoms at rest. Vzz is the tensor's principal value of largest size, in 10²¹ V/m², and η its asymmetry. C_Q is the size of eQVzz/h, for ¹⁷⁷Hf, which has spin 7/2 and Q = +3370 mb (Stone, IAEA, INDC(NDS)-0833, 2021). None is given as a value, since a gradient at Hf didn't settle.", "The gradient at Hf didn't settle, since its Vzz of about −0.12 changes by 0.07 on a coarser mesh of k-points.", "Vzz at other sites: Ta +5.57, Mo +2.13.", "At another element's site that isn't called unsure, a coarser mesh of k-points may change the gradient by up to a quarter, or by 0.04 × 10²¹ V/m² where it is small."]}, "run_times": {"this_property": ["r²SCAN single point with electric field gradients (4 atoms, 13,750 k-points): 40 s on 16 vCPUs (Intel Xeon).", "r²SCAN single point with electric field gradients (4 atoms, 5,184 k-points): 39 s on 4 vCPUs (Intel Xeon).", "Together these used 13 vCPU-minutes."]}}